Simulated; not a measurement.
{"formula": "Ba3Ir(CN)3", "space_group": "P6_3/m", "property": "self-trapping of a carrier as a small polaron", "of": {"carrier": "hole"}, "method": {"name": "r²SCAN supercell at one k-point, searched from several distortions in PBEsol, with the carrier's self-interaction avoided by taking its energy from an orbital of the distorted, neutral cell and its forces from a run with a twentieth of it", "program": "VASP 6.6.1, with our DFT code for the permittivities", "known_error": "In 34 cases in oxides and halides, of which only three were free holes, it agreed with measurement on whether a carrier traps itself."}, "notes": ["The values leave out spin–orbit coupling."], "structure": {"cell": {"a": 9.267, "c": 5.793}, "sites": [["Ba", "6h", 0.3757, 0.0715, 0.25], ["Ir", "2c", "1/3", "2/3", 0.25], ["C", "6h", 0.1477, 0.6994, 0.25], ["N", "6h", 0.0303, 0.7262, 0.25]], "relaxed_in": "r²SCAN", "starting_structure": "a calculated one from the Materials Project"}, "values": {"trapping_energy_eV": 0.0}, "ground_state": {"method": "r²SCAN", "program": "our DFT code", "energy_above_hull_meV_per_atom": 0, "magnetic_order": "none"}, "notes_on_the_results": {"notes": ["The supercell has 60 atoms, and its images lie 10.9 Å apart. In that cell, at one mean-value k-point, away from Γ, VASP relaxed three starting distortions with PBEsol, in which none bound the hole, and then the likeliest of them with r²SCAN. In r²SCAN, at that k-point, the undistorted cell's highest filled orbital is 32% on N, 29% on Ba, 26% on Ir and 14% on C, counting only what lies within spheres about the atoms.", "No self-trapped hole was found. From the likeliest starting structure it spread too far to count as localised in both functionals, even when the forces that it exerts on the atoms were artificially increased. So the trapping energy is given as 0. A large polaron, wider than the cell, isn't ruled out.", "A starting distortion around a single atom was calculated for N, Ba and Ir, and for no other element. A lower state may have been missed, since the starting structures covered not the site of C. Much of the valence-band top lies on Ir.", "The remaining notes are on the crystal's structure and ground state.", "At its size, the gap in r²SCAN is typically 20 to 40% too narrow, by our tests, and can be under half the real one."]}, "run_times": {"this_property": ["Our DFT code, r²SCAN single point (20 atoms, 36 k-points): 18 s on 4 vCPUs (AMD EPYC).", "Our DFT code, r²SCAN DFPT Γ-point phonons, permittivity and Born charges with their ground state (20 atoms, 96 k-points, further k-points of its own for the field's response): 99 s on 16 vCPUs (AMD EPYC).", "pydefect, finite-size charge corrections, 2 runs: 3 to 4 s each on 4 vCPUs (AMD EPYC)."]}}